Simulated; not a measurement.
{"formula": "Ga2GeCl8", "space_group": "C2/m", "property": "refractive index and optical absorption", "method": {"name": "r²SCAN+rVV10 by independent particles, moved to HSE06's gap, without excitons, local fields, phonons or spin–orbit coupling", "program": "dft", "known_error": "In our tests on 54 crystals with direct gaps over 1.2 eV, it missed the refractive index measured below the gap by 3% on average, while Abbe numbers were about a quarter too high, and absorption near the edge was often only half the measured."}, "notes": ["Local fields would lower the index and the absorption most for light polarised perpendicular to its chains.", "The onsets rest on HSE06's gap, which is too narrow in such halides, and leave out excitons, which lower a real edge and so take back part of that error. In our tests on five, that gap lay from 1.5 eV under the measured edge of absorption to 0.3 above it.", "Coordinates of k are in the reciprocal axes of the conventional cell.", "The remaining notes are on the crystal's structure and ground state.", "The gap of a halide in r²SCAN+rVV10 is typically 25 to 35% too narrow, by our tests."], "caution": "The crystal's structure or ground state is in some doubt; see the notes after the results.", "values": {"refractive_index_at_long_wavelengths": 1.85, "electronic_permittivity": 3.44, "refractive_index_at_589_nm": 1.9, "refractive_index_at_589_nm_by_polarisation": {"along b": 1.84, "at 22° from c": 1.92, "at 16° from a": 1.94}, "birefringence_at_long_wavelengths": 0.093, "birefringence_at_589_nm": 0.103, "abbe_number": 25, "onset_of_direct_absorption_at_1_per_μm_eV": 4.81, "onset_above_band_gap_eV": 0.24, "onset_of_direct_absorption_at_10_per_μm_eV": 4.84, "direct_absorption_at_589_nm_per_μm": 0, "efficiency_of_an_ideal_solar_cell_0.5_μm_thick_by_direct_absorption_percent": 0.0}, "structure": {"cell": {"a": 12.799, "b": 7.609, "c": 6.121, "beta": 95.87}, "sites": [["Ga", "4i", 0.1861, 0, 0.6349], ["Ge", "2a", 0, 0, 0], ["Cl", "4i", 0.1776, 0, 0.2727], ["Cl", "4i", 0.3479, 0, 0.7584], ["Cl", "8j", 0.0956, 0.2247, 0.7473]], "relaxed_in": "r²SCAN+rVV10", "starting_structure": "a calculated one from the Open Quantum Materials Database"}, "ground_state": {"method": "r²SCAN+rVV10", "program": "dft", "energy_above_hull_meV_per_atom": 14, "magnetic_order": "none"}, "notes_on_the_results": {"notes": ["Every transition is moved up by 0.71 eV, which makes the least direct gap 4.81 eV, as in HSE06. The band gap in HSE06 is 4.58 eV, and without phonons nothing is absorbed between the two.", "The transition across r²SCAN+rVV10's least direct gap, at the zone-boundary point k = (1, 0, −0.5), is allowed: its Kane energy 2|p|²/m is 1.38 eV, as a mean over polarisations.", "The polarisations' onsets lie close together: their spread, from where one reaches 1 per μm to where all do, is 0.04 eV.", "Up to 12 eV, the mean ε₂, smoothed by 0.1 eV, has 6 peaks, of which the lowest in energy and the most prominent are 3.6 at 5.0 eV, 3.2 at 5.8 eV, 3.9 at 7.0 eV and 3.7 at 8.7 eV.", "The remaining notes are on the crystal's structure and ground state.", "The crystal's relaxation moved far from the starting structure.", "The crystal lies 14 meV per atom above another structure of this formula, one built by analogy with a form of Ga₂SnCl₈, in space group C2/c."]}, "run_times": {"this_property": ["HSE06 single point with band energies (11 atoms, 3×3×3 k-mesh, bands at 6 k-points): 13 s on 16 vCPUs (AMD EPYC).", "r²SCAN+rVV10 single point with independent-particle optics (11 atoms, 60 k-points, 102 bands, k·p interpolation between the k-points): 67 s on 4 vCPUs (Intel Xeon).", "r²SCAN+rVV10 single point with independent-particle optics (11 atoms, 60 k-points, 1 k-point for the optics, 27 empty bands): 34 s on 4 vCPUs (Intel Xeon).", "Together these used 10 vCPU-minutes."]}}